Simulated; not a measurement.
{"formula": "Ca2BiAlO6", "space_group": "P2_1/c", "property": "lattice thermal conductivity", "of": {"temperature_K": 600}, "method": {"name": "the phonons' Boltzmann equation with three-phonon, four-phonon and isotope scattering, and wave-like tunnelling between branches, on forces from r²SCAN", "program": "The DFT code, phono3py 4.13 and FourPhonon 1.3, with our own scripts for the force constants", "known_error": "In our test of r²SCAN near 300 K on 7 crystals with such strongly damped phonons, it was typically a factor of 1.4 from the measured value, and mostly too low."}, "notes": ["The crystal is taken as perfectly ordered, and any mixing of its elements on one kind of site, as in a solid solution, would usually lower the conductivity, and greatly if their masses differ widely.", "The conductivity is a mean over directions, for the perfect lattice as it is at 0 K, whether or not that survives to this temperature.", "The force constants were fitted to the forces in 70 randomly displaced supercells, with Born charges found by perturbation theory with r²SCAN.", "The strongest bonds set the cubic forces' share, which says little of a loosely held atom.", "The carriers' medians are weighted by the heat that each mode carries, and that of the free path needn't be the product of the other two. These medians follow whichever modes still carry the heat, so more scattering can raise them.", "Branches are counted from the lowest at each wavevector.", "The phonons' mesh has 315 wavevectors, and a listed mode's share of the heat is that of all its equivalent wavevectors together. The modes nearest Γ also stand for the longer waves that the mesh misses, so their shares, and those of the lowest frequencies, depend on the mesh.", "Tunnelling between branches is in the conductivity, and is left out of the shares of the heat and of the medians.", "Wavevectors q are in the reciprocal axes of the conventional cell.", "The vibrations are calculated without spin–orbit coupling, which can shift them with such heavy atoms.", "The remaining notes are on the crystal's structure and ground state.", "The gap in r²SCAN is typically 20 to 30% too narrow, by our tests."], "caution": "Some of these results are doubtful; see the notes after them.", "values": {"conductivity_W_per_m_K": 2.5, "conductivity_by_axis_W_per_m_K": {"a": 2.4, "b": 2.4, "c": 2.4}, "principal_conductivities_W_per_m_K": [2.4, 2.4, 2.6], "isotopically_pure_conductivity_W_per_m_K": 2.5, "conductivity_in_100_nm_grains_W_per_m_K": 2.2, "frequency_below_which_heat_is_carried_in_100_nm_grains_cm-1": {"50%": 77, "90%": 304}, "percent_of_heat_by_the_lowest_three_branches_in_100_nm_grains": 66, "lattice_thermal_diffusivity_mm2_per_s": 0.75, "isochoric_heat_capacity_MJ_per_m3_K": 3.3, "heat_carriers": {"median_free_path_nm": 13, "median_speed_km_per_s": 3.4, "median_lifetime_ps": 3.3, "percent_of_heat_capacity_that_carries_half_the_heat": 0.42}, "frequency_below_which_heat_is_carried_cm-1": {"50%": 67, "90%": 263}, "percent_of_heat_by_frequency_cm-1": {"0 to 50": 26, "50 to 100": 46, "100 to 150": 10, "150 to 200": 4, "200 to 250": 3, "250 to 300": 2, "300 to 350": 1, "350 to 400": 1, "400 to 450": 2, "over 450": 4}, "percent_of_heat_by_branch": {"1": 21, "2": 23, "3": 27, "4": 3, "5": 4, "6": 3, "7 to 60": 19}, "modes_that_carry_the_most_heat": [{"branch": 3, "at": "q = (0, 1/7, 0)", "equivalent_wavevectors": 2, "frequency_cm-1": 58, "speed_km_per_s": 6.4, "lifetime_ps": 7.9, "percent_of_heat": 4.2}, {"branch": 3, "at": "q = (1/9, 0, 0)", "equivalent_wavevectors": 2, "frequency_cm-1": 55, "speed_km_per_s": 6.3, "lifetime_ps": 9.4, "percent_of_heat": 4.2}, {"branch": 3, "at": "q = (1/9, 0, −1/5)", "equivalent_wavevectors": 2, "frequency_cm-1": 52, "speed_km_per_s": 6.4, "lifetime_ps": 8.3, "percent_of_heat": 3.6}, {"branch": 3, "at": "q = (0, 1/7, 1/5)", "equivalent_wavevectors": 4, "frequency_cm-1": 83, "speed_km_per_s": 6.1, "lifetime_ps": 4.0, "percent_of_heat": 3.0}, {"branch": 3, "at": "q = (0, 0, 1/5)", "equivalent_wavevectors": 2, "frequency_cm-1": 58, "speed_km_per_s": 6.5, "lifetime_ps": 6.3, "percent_of_heat": 3.0}, {"branch": 2, "at": "q = (1/9, 0, −1/5)", "equivalent_wavevectors": 2, "frequency_cm-1": 30, "speed_km_per_s": 3.8, "lifetime_ps": 17, "percent_of_heat": 2.6}, {"branch": 3, "at": "q = (1/9, 1/7, −1/5)", "equivalent_wavevectors": 4, "frequency_cm-1": 75, "speed_km_per_s": 5.8, "lifetime_ps": 3.3, "percent_of_heat": 2.3}, {"branch": 2, "at": "q = (1/9, 1/7, 0)", "equivalent_wavevectors": 4, "frequency_cm-1": 43, "speed_km_per_s": 3.4, "lifetime_ps": 8.9, "percent_of_heat": 2.1}], "heat_capacity_weighted_anharmonic_linewidth_percent_of_frequency": 5.3, "cubic_forces_at_classical_thermal_displacements_percent_of_harmonic": 22, "four_phonon_percent_of_heat_carrying_phonons_scattering": 14, "tunnelling_percent_of_conductivity": 29}, "structure": {"cell": {"a": 5.437, "b": 5.564, "c": 9.443, "beta": 124.83}, "sites": [["Ca", "4e", 0.2639, 0.0507, 0.751], ["Bi", "2a", 0, 0, 0], ["Al", "2d", 0.5, 0, 0.5], ["O", "4e", 0.1679, 0.0305, 0.2618], ["O", "4e", 0.2614, 0.694, 0.048], ["O", "4e", 0.3599, 0.2152, 0.0502]], "relaxed_in": "r²SCAN", "starting_structure": "a calculated one from the Alexandria database"}, "ground_state": {"method": "r²SCAN", "program": "dft", "energy_above_hull_meV_per_atom": 16, "magnetic_order": "none"}, "notes_on_the_results": {"notes": ["The direction of the lowest principal value lies 27° from a.", "The conductivity would be 13% higher without four-phonon scattering, and unchanged in the relaxation-time approximation.", "Our own correction for the longest sound waves, which phono3py's mesh samples poorly, gives 13% of the conductivity.", "The grains' walls are taken to scatter every phonon. The conductivity in grains includes 0.72 W/(m K) of tunnelling, which was calculated again with the walls' scattering added to the modes' widths.", "Tunnelling isn't calculated again for the mean values without four-phonon scattering and with one isotope of each element, but is held at 0.72 W/(m K).", "By the fitted force constants, the lowest optical mode at Γ is 98 cm⁻¹, moving the atoms mostly along a, with 68% of its kinetic energy on Bi, 17% on O and 14% on Ca; and the lowest mode of the waves that double the cell, at q = (0, 0, 1/2), is 73 cm⁻¹, moving the atoms mostly along a, with 59% of its kinetic energy on Bi, 21% on O and 17% on Ca. A mode can be low because its atoms are heavy, so these shares needn't show which atom is held most loosely.", "At 600 K its phonons are strongly damped. Heat then also shifts their frequencies, which is left out, and can change the value by a third or more.", "A separate calculation of its harmonic spectrum, by frozen waves, found no imaginary mode at its own wavevectors."]}, "run_times": {"this_property": ["Drawing of randomly displaced supercells: 3 s on 4 vCPUs (AMD EPYC).", "r²SCAN single point, 68 runs: from 8 s (60 atoms, 2×2×2 k-mesh) to 19 s (100 atoms, 6 k-points) on 16 vCPUs (AMD EPYC), summing to 14 min.", "r²SCAN single point, 6 runs (60 atoms, 6 k-points): 14 to 25 s each on 4 vCPUs (AMD EPYC), summing to 1.9 min.", "r²SCAN DFPT permittivity and Born charges with their ground state (20 atoms, 72 k-points, further k-points of its own for the field's response): 16 s on 16 vCPUs (AMD EPYC).", "phono3py and FourPhonon, phonon Boltzmann transport with three-phonon scattering and randomly sampled four-phonon processes, after a fit of force constants to given forces (20 atoms, 315 three-phonon q-points): 5.2 min on 16 vCPUs (Intel Xeon).", "Together these used 5.4 vCPU-hours."]}}